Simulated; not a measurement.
{"formula": "Ba6Au2HI3", "space_group": "C2/m", "property": "Bader charges", "method": {"name": "r²SCAN+rVV10, with Bader's analysis of the density", "program": "our DFT code", "known_error": "In our tests on over 100 crystals, our DFT code's and VASP's mean charges of an element differed by 0.01 e in the median, and by about 0.3 e at most, in perchlorates, where our DFT code's match a calculation with all the electrons."}, "notes": ["A Bader charge is not an oxidation state: in a salt it's usually smaller, and in an alloy it also counts how the atoms share the space.", "Our own script averages the atoms' charges, and gives any maximum of the density on a bond between two like atoms of a non-metal or metalloid to those atoms.", "Electrons between the atoms, as in an electride, count as an atom's unless the density has a maximum there.", "The values leave out spin–orbit coupling."], "caution": "The crystal's structure or ground state is in some doubt; see the notes after the results.", "structure": {"cell": {"a": 7.866, "b": 13.619, "c": 9.068, "beta": 106.78}, "sites": [["Ba", "4i", 0.2555, 0, 0.7935], ["Ba", "8j", 0.23, 0.1618, 0.2044], ["Au", "4g", 0, 0.3337, 0], ["H", "2a", 0, 0, 0], ["I", "2d", 0, 0.5, 0.5], ["I", "4h", 0, 0.1693, 0.5]], "relaxed_in": "r²SCAN+rVV10", "starting_structure": "a calculated one from the Alexandria database"}, "values": {"mean_charges_e": {"Ba": 1.2, "Au": -1.87, "H": -0.84, "I": -0.88}, "mean_basin_volumes_Å3": {"Ba": 32.5, "Au": 47.2, "H": 19.3, "I": 52.2}}, "ground_state": {"method": "r²SCAN+rVV10", "program": "our DFT code", "energy_above_hull_meV_per_atom": 44, "magnetic_order": "none"}, "notes_on_the_results": {"notes": ["The remaining notes are on the crystal's structure and ground state.", "The ground state's bands, in r²SCAN+rVV10, touch or overlap only slightly, and that functional can close a real gap."]}, "run_times": {"this_property": ["Our DFT code, r²SCAN+rVV10 single point with Bader charges (12 atoms, 192 k-points): 34 s on 16 vCPUs (Intel Xeon)."]}}